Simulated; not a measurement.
{"film": "amorphous In–Ga–Zn oxide (In:Ga:Zn = 1:3:2)", "defect": "one H in an oxygen vacancy", "method": "Plane-wave PAW DFT in VASP 6.6.1, with the potentials In_d, Ga_d_GW, Zn, O and H, at 450 eV, in a periodic amorphous cell of about 72 metal atoms, made self-consistent at the one k-point (¼, ¼, ¼). Each run begins with a rough one in PBEsol, which in a charged cell gives a BRMIX warning, as it starts from neutral atoms. Every run is a single point at a structure that r²SCAN relaxed in our DFT code, in a cell that a learned potential had quenched. A defect's structure is a minimum from a search about one site. It needn't be the lowest there, nor its charge the stable one. The cell has one defect for about 100 O, and a uniform background cancels any charge. Its O are matched to the perfect film's by the least movement, which also names any vacant site, and a distance from the defect is from the nearest of that site and its H. r²SCAN and LAK are meta-GGAs, and HSE06 is a screened hybrid. A quadrupole coupling, as NMR sees it, is C_Q = eQV_zz/h, where V_zz is the largest principal value in size of the electric field gradient at the nucleus, with the atoms at rest and no spin. η is that tensor's asymmetry, from 0 to 1, and near 1 the sign of C_Q means little. Q is 2.85783 for ²H, −25.58 for ¹⁷O, 772 for ¹¹⁵In, 107 for ⁷¹Ga and 122 for ⁶⁷Zn, in mb (Pyykkö, Mol. Phys. 116, 1328, 2018), the last good to 8%. The cores are frozen, so their polarisation is left out. The atoms described are any H, any hydroxyl's O, the nearest metal to any H on metal and, where electrons are trapped, the nearby metal or pair of metals whose spheres gain most s electrons in r²SCAN. Beside an H, those must also match the metals that hold the electrons in our DFT code. If that leaves no O or no metal, the most changed one is added, which is that within 4 Å whose 1s level the defect moves most, up or down. In, Ga and Zn count as bonded to O within 2.65, 2.35 and 2.5 Å, and to H within 2.45, 2.2 and 2.25, and H to O within 1.3.", "film's_making": "The film is modelled by 8 cubic, periodic and stoichiometric cells of 168 atoms, with no surface and no hydrogen of their own. A learned potential cooled each from a melt, at 10 K/ps from 1,900 to 700 K, at no pressure. r²SCAN relaxed the cells to zero pressure, though a cube keeps a shear stress of about 1 GPa, and aged them: it put a vacancy (neutral, and +2) or a proton at each O, or a hydride beside each metal atom, relaxed, undid that and relaxed again, and kept any form that was over 0.04 eV lower with no O–O or metal–metal bond. A wider search can still find lower ones. A sputtered or ALD film isn't made so, and its structure may differ.", "known_errors": "Against PySCF's r²SCAN with all electrons in 11 small molecules, the gradients at In, Ga and Zn were on average 10 to 12% too small with the usual potentials, and 2 to 4% with semicore ones, which free the next s and p shells. With either they were about 4% too small at O, and 3% too large at H. In four cells of amorphous InGaZnO₄, semicore potentials raised In's by 10%, Ga's by 9% and Zn's by 4%. No value here is corrected for that. In five defects' cells with the usual potentials, a cutoff of 600 eV or four k-points moved an element's in r²SCAN by under 1% on average. No larger cell was tried, and no second code has repeated a film.", "lab_check": "Against seven measured couplings of Zn, Ga and O in crystalline oxides and hydroxides, r²SCAN's median miss was 20%, which misses our bar of 15%, LAK's 20% and HSE06's 18%. r²SCAN's were 20 to 26% too small at three Ga, 43% at the one Zn, and up to 17% too large at three O. With semicore potentials, which we tried afterwards, its median miss was 18%. We found none at In or H, or in a film.", "series": "Quadrupole couplings: single H atoms in oxygen vacancies in amorphous In–Ga–Zn oxide (In:Ga:Zn = 1:3:2)", "cell": {"name": "cell 4, site 157", "atoms_with_no_defect": "In12 Ga36 Zn24 O96", "side_Å": 12.92, "film's_density_g/cm³": 5.48}, "charge": "−1", "hydrogen_is": "H on metal", "metals_about_the_vacant_site_in_the_perfect_film": "Ga3", "atoms_within_4_Å_of_the_defect_or_described_below,_by_their_numbers_in_this_cell,_xyz_in_Å": "the vacant site: -2.19 -2.76 1.47; H 167: 0.00 0.00 0.00; Ga 13: -1.17 -2.56 0.58; Ga 34: -1.27 0.86 -0.26; O 119: -1.23 -1.19 1.80; In 10: -2.84 -4.67 0.78; Zn 57: -1.77 -1.86 3.61; Ga 45: 0.18 -0.09 2.42; O 111: -0.53 2.17 -1.41; O 134: -3.23 -4.98 2.88; O 94: 0.54 -3.33 0.94; O 164: -2.50 -0.15 -1.35; O 155: 0.91 1.65 2.19; O 153: -0.92 -2.42 -1.29; O 157: 1.86 -0.83 2.13; O 99: -2.33 1.70 0.97; O 127: -0.80 -3.58 4.09; Ga 31: -1.41 -1.21 -2.57; O 137: -3.56 -2.19 4.28; Ga 39: -1.61 -5.14 3.67; O 88: -0.32 0.08 -3.32; Zn 66: 0.89 1.72 -2.74; O 142: 3.11 1.25 -0.08; Ga 43: 0.17 -5.11 0.88; O 93: -4.83 -4.52 0.17; O 90: -1.09 -5.40 -0.41; O 124: 2.23 0.08 -2.65; Zn 49: 2.28 -2.41 1.10; Zn 71: -5.45 -2.62 0.18; Ga 33: -5.18 -2.04 3.47; Ga 15: 3.44 -0.05 -1.32; In 3: 3.11 0.81 1.96; O 163: -0.52 -6.02 2.42; O 156: -5.93 -3.06 2.11; O 107: 3.40 -1.66 -0.44; O 103: -5.22 -0.78 0.20; Ga 42: 0.94 3.39 1.63; O 115: -0.62 -0.27 4.09", "about_this_form": ["Its H is bonded as at charge +1, and metals nearby trap the two further electrons. Except in Ga-rich films with no In, such forms nearly always lie over their site's form at +1 in HSE06, even with the Fermi level at the conduction edge."], "nuclei": [{"nucleus": "²H of atom 167", "is": "an H on metal", "neighbours_(and_how_many_O_each_metal_has)": "Ga at 1.55 Å (3 O); nearest O at 2.48 and 2.64 Å", "C_Q_MHz": {"r²SCAN": 0.074, "LAK": 0.077, "HSE06": 0.075}, "η": {"r²SCAN": 0.08, "LAK": 0.09, "HSE06": 0.09}}, {"nucleus": "¹⁷O of atom 119", "is": "the most changed O within 4 Å", "neighbours_(and_how_many_O_each_metal_has)": "Ga at 1.84 Å (3 O), Ga at 1.89 Å (4 O), Zn at 2.01 Å (4 O)", "from_the_defect_Å": 1.87, "in_the_perfect_film": "Ga at 1.87 Å (4 O), Ga at 1.87 Å (4 O), Ga at 1.88 Å (4 O)", "moved_from_there_Å": 1.57, "in_the_perfect_film_in_r²SCAN": {"C_Q_MHz": 5.91, "η": 0.13}, "C_Q_MHz": {"r²SCAN": 4.27, "LAK": 3.95, "HSE06": 4.43}, "η": {"r²SCAN": 0.93, "LAK": 0.95, "HSE06": 0.94}}, {"nucleus": "⁷¹Ga of atom 34", "is": "the nearest metal to an H on metal", "neighbours": "O at 1.83, 1.89 and 1.93 Å; H at 1.55 Å; nearest metal Ga at 3.11 Å", "from_the_defect_Å": 1.55, "in_the_perfect_film": "O at 1.80, 1.87, 1.87 and 1.89 Å; nearest metal Ga at 3.05 Å", "moved_from_there_Å": 0.29, "in_the_perfect_film_in_r²SCAN": {"C_Q_MHz": -11.9, "η": 0.86}, "C_Q_MHz": {"r²SCAN": -27.5, "LAK": -27.5, "HSE06": -28.3}, "η": {"r²SCAN": 0.38, "LAK": 0.38, "HSE06": 0.39}}, {"nucleus": "¹¹⁵In of atom 10", "is": "a metal with a share of the trapped electrons", "neighbours": "O at 2.08, 2.16, 2.24 and 2.35 Å; nearest metal Ga at 2.70 Å", "from_the_defect_Å": 2.13, "in_the_perfect_film": "O at 2.04, 2.09, 2.09, 2.19 and 2.27 Å; nearest metal Ga at 3.10 Å", "moved_from_there_Å": 0.18, "s_electrons_gained_in_r²SCAN": 0.13, "in_the_perfect_film_in_r²SCAN": {"C_Q_MHz": -154, "η": 0.55}, "C_Q_MHz": {"r²SCAN": -261, "LAK": -270, "HSE06": -277}, "η": {"r²SCAN": 0.32, "LAK": 0.31, "HSE06": 0.32}}, {"nucleus": "⁷¹Ga of atom 13", "is": "a metal with a share of the trapped electrons", "neighbours": "O at 1.84, 1.89 and 1.91 Å; nearest metal In at 2.70 Å", "from_the_defect_Å": 1.37, "in_the_perfect_film": "O at 1.83, 1.83, 1.87 and 1.87 Å; nearest metal Ga at 3.00 Å", "moved_from_there_Å": 0.56, "s_electrons_gained_in_r²SCAN": 0.08, "in_the_perfect_film_in_r²SCAN": {"C_Q_MHz": -12.6, "η": 0.34}, "C_Q_MHz": {"r²SCAN": 14.4, "LAK": 15.1, "HSE06": 15.0}, "η": {"r²SCAN": 0.82, "LAK": 0.69, "HSE06": 0.8}}], "other_atoms_within_4_Å": {"columns": "the atom (and its neighbours), its distance from the defect in Å, C_Q in MHz in the perfect film in r²SCAN, the same here in r²SCAN, LAK and HSE06, and η here in r²SCAN", "rows": ["Zn 57 (4 O) 2.36 7.4 -18.3 -18.5 -19.0 0.54", "Ga 45 (4 O) 2.43 -17.1 20.9 21.0 21.5 0.93", "O 111 (Ga2Zn) 2.64 5.35 4.74 4.38 4.98 0.30", "O 134 (InGaZn) 2.83 5.01 4.86 4.56 5.04 0.18", "O 94 (Ga2Zn) 2.84 5.26 5.32 4.91 5.50 0.30", "O 164 (Ga3) 2.85 5.67 5.57 5.19 5.79 0.62", "O 155 (InGa2) 2.89 -4.74 -5.51 -5.17 -5.70 0.81", "O 153 (Ga2Zn) 2.89 5.20 5.14 4.71 5.38 0.48", "O 157 (InGaZn) 2.94 5.00 5.12 4.70 5.33 0.28", "O 99 (GaZn2) 3.04 5.22 5.26 4.91 5.40 0.77", "O 127 (Ga2Zn) 3.08 6.09 6.17 5.82 6.35 0.22", "Ga 31 (5 O) 3.18 22.4 20.3 20.7 21.0 0.59", "O 137 (GaZn2) 3.18 5.50 5.78 5.44 5.93 0.54", "Ga 39 (4 O) 3.30 -14.0 -13.6 -13.5 -14.2 0.20", "O 88 (Ga2Zn2) 3.34 -2.87 3.34 3.21 3.42 0.74", "Zn 66 (5 O) 3.36 -15.3 -11.0 -11.3 -11.0 0.84", "O 142 (InGa2) 3.36 5.54 5.53 5.10 5.78 0.21", "Ga 43 (4 O) 3.39 20.0 17.6 17.6 18.5 0.16", "O 93 (In2GaZn) 3.42 -2.34 -2.02 -1.94 -2.06 0.68", "O 90 (InGaZn) 3.42 4.96 4.15 3.94 4.36 0.25", "O 124 (Ga2Zn) 3.46 5.57 5.62 5.14 5.83 0.74", "Zn 49 (4 O) 3.50 -14.1 14.3 14.6 14.7 0.63", "Zn 71 (4 O) 3.50 -29.1 29.8 30.0 30.2 0.91", "Ga 33 (4 O) 3.67 -18.2 -17.3 -17.3 -18.3 0.70", "Ga 15 (4 O) 3.69 -10.8 -9.8 -9.8 -10.1 0.92", "In 3 (5 O) 3.77 -276 -299 -297 -319 0.48", "O 163 (Ga2Zn2) 3.79 -2.40 -2.36 -2.23 -2.48 0.58", "O 156 (Ga2Zn) 3.81 -6.14 -6.20 -5.95 -6.40 0.69", "O 107 (Ga2Zn) 3.81 5.56 5.50 5.00 5.74 0.04", "O 103 (Ga2Zn) 3.84 5.97 6.01 5.59 6.20 0.62", "Ga 42 (4 O) 3.87 -11.7 10.9 10.9 11.4 0.71", "O 115 (Ga2Zn) 3.95 6.44 4.80 4.46 4.97 0.54"]}, "run_times": ["r²SCAN ground state, with core levels and field gradients, in VASP, 2 runs (168 atoms): 617 to 820 s each on 16 vCPUs (Intel Xeon).", "LAK ground state, with core levels and field gradients, in VASP (168 atoms): 792 s on 16 vCPUs (Intel Xeon).", "HSE06 ground state, with core levels and field gradients, in VASP (168 atoms): 4,001 s on 16 vCPUs (AMD EPYC)."]}